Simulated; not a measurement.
{"formula": "BaPdV2O8", "space_group": "P-3", "property": "phonon spectrum", "method": {"name": "harmonic phonons by finite displacements in r²SCAN", "program": "The DFT code for the forces and phonopy 4.13 for the interpolation, with our own scripts for the force constants and sums", "known_error": "In our tests of r²SCAN on insulators without moments, the highest optical frequency at Γ, without any longitudinal shift, was typically 1.3% from the measured one (91 crystals) and the entropy at 298 K 1.2% (62), with nine in ten within about 6 and 4%, but one soft polar mode was 30% too low."}, "notes": ["The force constants are from frozen waves at 4 distinct wavevectors, on a superlattice that is at least 10 Å across.", "The LO–TO splitting is from Born charges and ε∞ found by perturbation theory with r²SCAN.", "The optical frequencies at Γ are without the shift of the longitudinal modes.", "The sums over the modes are given whether or not the crystal survives to each temperature, and leave out anharmonicity and thermal expansion.", "An instability between the calculated wavevectors could be missed, as could a weak one to a uniform strain.", "The Debye temperature is that of a Debye spectrum with the same mean frequency, and can lie far from the usual one, which rests on the sound waves.", "The dispersion's lines are in the reciprocal axes of the conventional cell, and run from Γ up to the wave that doubles the primitive cell. A point with * is interpolated, which is least sure for the lowest branches, and can make a real mode imaginary. At ζ = 0 the longitudinal modes have their shift for that direction.", "The remaining notes are on the crystal's structure and ground state.", "In our tests on thirteen oxides of pentavalent V, the gap in r²SCAN was from 13% narrower than the measured one to 30% wider, and more often wider."], "values": {"has_imaginary_modes": false, "highest_frequency_cm-1": 954, "optical_frequencies_at_gamma_cm-1": [78, 78, 109, 109, 119, 162, 180, 180, 227, 227, 245, 278, 278, 310, 332, 353, 353, 357, 357, 369, 464, 470, 470, 506, 506, 716, 716, 821, 832, 832, 876, 908, 943], "highest_longitudinal_frequency_at_gamma_cm-1": 954, "frequencies_at_zone_boundary_cm-1": {"A": [54, 54, 62, 62, 79, 101, 101, 101, 182, 191, 191, 215, 215, 242, 285, 285, 315, 330, 343, 343, 365, 365, 368, 467, 467, 468, 508, 508, 717, 717, 832, 832, 874, 875, 944, 954], "L": [55, 70, 84, 89, 98, 115, 147, 148, 181, 186, 199, 204, 220, 224, 246, 269, 298, 316, 335, 340, 352, 376, 384, 446, 469, 482, 516, 530, 725, 740, 834, 835, 863, 892, 914, 919], "M": [57, 70, 75, 98, 107, 111, 144, 149, 159, 195, 199, 202, 225, 232, 245, 278, 292, 307, 334, 351, 353, 365, 386, 444, 467, 489, 517, 529, 724, 737, 835, 847, 858, 903, 909, 916]}, "dispersion_cm-1": {"(ζ, 0, 0)": {"ζ = 0": [0, 0, 0, 78, 91, 109, 109, 119, 162, 180, 183, 227, 227, 245, 278, 287, 310, 332, 353, 353, 357, 359, 369, 464, 470, 470, 506, 507, 716, 821, 832, 832, 876, 889, 908, 943], "ζ = 1/4*": [47, 51, 69, 89, 100, 110, 114, 136, 157, 182, 187, 209, 226, 261, 267, 270, 299, 318, 337, 352, 355, 366, 395, 428, 470, 490, 514, 519, 720, 764, 836, 844, 867, 901, 910, 932], "ζ = 1/2": [57, 70, 75, 98, 107, 111, 144, 149, 159, 195, 199, 202, 225, 232, 245, 278, 292, 307, 334, 351, 353, 365, 386, 444, 467, 489, 517, 529, 724, 737, 835, 847, 858, 903, 909, 916]}, "(ζ, ζ, 0)": {"ζ = 0": [0, 0, 0, 78, 91, 109, 109, 119, 162, 180, 183, 227, 227, 245, 278, 287, 310, 332, 353, 353, 357, 359, 369, 464, 470, 470, 506, 507, 716, 821, 832, 832, 876, 889, 908, 943], "ζ = 1/3*": [66, 70, 70, 94, 124, 124, 146, 146, 148, 199, 199, 203, 220, 220, 234, 285, 300, 300, 343, 352, 352, 364, 404, 404, 476, 516, 516, 518, 736, 763, 763, 869, 869, 897, 912, 912], "ζ = 1/2": [57, 70, 75, 98, 107, 111, 144, 149, 159, 195, 199, 202, 225, 232, 245, 278, 292, 307, 334, 351, 353, 365, 386, 444, 467, 489, 517, 529, 724, 737, 835, 847, 858, 903, 909, 916]}, "(0, 0, ζ)": {"ζ = 0": [0, 0, 0, 78, 78, 109, 109, 144, 162, 180, 180, 227, 227, 249, 278, 278, 310, 332, 353, 353, 357, 357, 369, 467, 470, 470, 506, 506, 716, 716, 832, 832, 873, 876, 943, 954], "ζ = 1/4*": [33, 33, 47, 73, 73, 105, 105, 125, 174, 185, 185, 221, 221, 246, 282, 282, 312, 331, 347, 347, 362, 362, 369, 467, 469, 469, 507, 507, 717, 717, 832, 832, 874, 875, 944, 954], "ζ = 1/2": [54, 54, 62, 62, 79, 101, 101, 101, 182, 191, 191, 215, 215, 242, 285, 285, 315, 330, 343, 343, 365, 365, 368, 467, 467, 468, 508, 508, 717, 717, 832, 832, 874, 875, 944, 954]}}, "density_of_states": {"bin_width_cm-1": 50, "percent_of_modes": [1, 11, 10, 8, 9, 7, 8, 9, 3, 5, 6, 0, 0, 0, 4, 2, 3, 6, 6, 0]}, "mean_frequency_cm-1": 391, "mean_frequency_by_element_cm-1": {"Ba": 80, "Pd": 265, "V": 410, "O": 441}, "debye_temperature_of_the_mean_frequency_K": 751, "widest_gap_cm-1": 186, "branch_groups": [{"branches": 28, "range_cm-1": [0, 530], "kinetic_energy_percent": {"O": 63, "V": 16, "Ba": 11, "Pd": 11}}, {"branches": 8, "range_cm-1": [716, 954], "kinetic_energy_percent": {"O": 79, "V": 20}}], "zero_point_energy_meV_per_atom": 72.8, "vibrational_free_energy_meV_per_atom": {"50 K": 72, "100 K": 70, "200 K": 60, "298 K": 42, "600 K": -46, "1000 K": -218}, "vibrational_entropy_J_per_K_mol_atoms": {"50 K": 1.9, "100 K": 5.9, "200 K": 13.9, "298 K": 20.5, "600 K": 34.9, "1000 K": 46.9}, "isochoric_heat_capacity_J_per_K_mol_atoms": {"50 K": 3.6, "100 K": 8.4, "200 K": 14.7, "298 K": 18.2, "600 K": 22.6, "1000 K": 24.0}, "isochoric_specific_heat_at_298_K_J_per_g_K": 0.462, "mean_on_site_force_constant_N_per_m": {"Ba": 64, "Pd": 608, "V": 751, "O": 251}, "rms_displacement_along_one_axis_at_298_K_Å": {"Ba": 0.108, "Pd": 0.069, "V": 0.077, "O": 0.105}, "rms_displacement_along_one_axis_at_0_K_Å": {"Ba": 0.042, "Pd": 0.031, "V": 0.039, "O": 0.062}, "rms_displacement_by_axis_at_298_K_Å": {"Ba": {"c": 0.09, "perpendicular to c": 0.116}, "Pd": {"c": 0.077, "perpendicular to c": 0.065}, "V": {"c": 0.082, "perpendicular to c": 0.074}, "O": {"c": 0.111, "perpendicular to c": 0.102}}}, "structure": {"cell": {"a": 5.148, "c": 7.414}, "sites": [["Ba", "1a", 0, 0, 0], ["Pd", "1b", 0, 0, 0.5], ["V", "2d", "1/3", "2/3", 0.2785], ["O", "2d", "1/3", "2/3", 0.0553], ["O", "6g", 0.0368, 0.3176, 0.3366]], "relaxed_in": "r²SCAN", "starting_structure": "a calculated one from the Alexandria database"}, "ground_state": {"method": "r²SCAN", "program": "dft", "energy_above_hull_meV_per_atom": 23, "magnetic_order": "none"}, "notes_on_the_results": {"notes": ["The zone's boundary is listed only where a wave doubles the cell. The softest mode there has 80% of its kinetic energy on Ba and 14% on O, and moves the atoms mostly perpendicular to c. Ba moves furthest."]}, "run_times": {"this_property": ["r²SCAN single point, 15 runs (12 atoms, 144 k-points): 14 to 32 s each on 4 vCPUs (AMD EPYC), summing to 7.0 min.", "r²SCAN single point, 45 runs (24 atoms, 72 k-points): 12 to 23 s each on 16 vCPUs, summing to 14 min.", "r²SCAN DFPT permittivity and Born charges with their ground state (12 atoms, 81 k-points, further k-points of its own for the field's response): 10 s on 16 vCPUs (AMD EPYC).", "phonopy, phonon spectrum and thermal properties from given force constants (12 atoms): 15 s on 4 vCPUs (Intel Xeon).", "phonopy, phonon density of states from given force constants (12 atoms): 7 s on 4 vCPUs (Intel Xeon).", "phonopy, phonon dispersion from given force constants (12 atoms): 2 s on 4 vCPUs (Intel Xeon).", "Together these used 4.3 vCPU-hours."]}}